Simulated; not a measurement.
{"formula": "Ni2Cu3Au2", "space_group": "C2/m", "property": "Bader charges", "method": {"name": "r²SCAN, with Bader's analysis of the density", "program": "our DFT code", "known_error": "In our tests on over 100 crystals, our DFT code's and VASP's mean charges of an element differed by 0.01 e in the median, and by about 0.3 e at most, in perchlorates, where our DFT code's match a calculation with all the electrons."}, "notes": ["A Bader charge is not an oxidation state: in a salt it's usually smaller, and in an alloy it also counts how the atoms share the space.", "Our own script averages the atoms' charges, and gives any maximum of the density on a bond between two like atoms of a non-metal or metalloid to those atoms.", "Electrons between the atoms, as in an electride, count as an atom's unless the density has a maximum there.", "The values leave out spin–orbit coupling."], "caution": "The crystal's structure or ground state is in some doubt; see the notes after the results.", "structure": {"cell": {"a": 8.378, "b": 3.654, "c": 5.987, "beta": 98.8}, "sites": [["Ni", "4i", 0.1488, 0, 0.4318], ["Cu", "2a", 0, 0, 0], ["Cu", "4i", 0.2898, 0, 0.8529], ["Au", "4i", 0.425, 0, 0.2784]], "relaxed_in": "r²SCAN", "starting_structure": "a calculated one from the Alexandria database"}, "values": {"mean_charges_e": {"Ni": 0.19, "Cu": 0.22, "Au": -0.52}, "mean_basin_volumes_Å3": {"Ni": 11.1, "Cu": 11.1, "Au": 17.6}}, "ground_state": {"method": "r²SCAN", "program": "our DFT code", "energy_above_hull_meV_per_atom": 65, "magnetic_order": "antiferromagnetic", "kind_of_order_is_decided_in_this_method": false}, "notes_on_the_results": {"notes": ["The remaining notes are on the crystal's structure and ground state.", "The magnetic order is undecided, since the lowest states are too close to rank with confidence. DFT often gives a metal weak moments that the real one lacks, so this one's may not be real."]}, "run_times": {"this_property": ["Our DFT code, r²SCAN single point with Bader charges (14 atoms, 480 k-points, spin-polarised): 55 s on 16 vCPUs (AMD EPYC)."]}}